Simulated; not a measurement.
{"formula": "Na6IrO6", "space_group": "R-3", "property": "electric field gradients and quadrupole couplings", "method": {"name": "r²SCAN", "program": "dft", "known_error": "These runs use the DFT code's usual PAW data, as the ground state did."}, "notes": ["The gradients are for atoms at rest. Vzz is the tensor's principal value of largest size. A coupling is the size of eQVzz/h, for the isotope's tabulated quadrupole moment Q (Stone, IAEA, INDC(NDS)-0833, 2021).", "Spin–orbit coupling is left out, which can move the gradients at and beside Ir. In our tests it moved some heavy elements' by next to nothing, and Bi's in Bi₂Se₃ by over half.", "The gradients are those of the magnetic state, whose order, uneven filling of the orbitals or slight distortion can give a site a gradient or an asymmetry that the structure's symmetry forbids. Where it makes a site's atoms differ, the largest is given. An NQR line leaves out the hyperfine field of that order, which would split it.", "The gradient at Ir depends on how its open d shell is filled, which spin–orbit coupling, left out here, can change. In our tests on four salts of Fe with nearly degenerate d orbitals, the splittings were mostly 1.6 to 3 times too large.", "The remaining notes are on the crystal's structure and ground state.", "With spin–orbit coupling a gap in r²SCAN is usually too narrow, so it needn't be nearer the real one than the gap without.", "The magnetic orders were compared without spin–orbit coupling, which is strong on Ir, and can change which is lowest.", "r²SCAN can choose the wrong magnetic order, or give one to a crystal that really has none."], "caution": "The crystal's structure or ground state is in some doubt; see the notes after the results.", "values": {"sites": {"Na": {"Vzz_1e21_V_per_m2": -1.94, "asymmetry": 0.7, "isotope": "23Na", "quadrupole_coupling_size_MHz": 4.89, "highest_NQR_line_MHz": 2.63}, "Ir": {"Vzz_1e21_V_per_m2": 0.026, "asymmetry": 0.0, "Vzz_axis": "along c", "isotope": "191Ir", "quadrupole_coupling_size_MHz": 0.511, "highest_NQR_line_MHz": 0.255}, "O": {"Vzz_1e21_V_per_m2": 9.04, "asymmetry": 0.12, "isotope": "17O", "quadrupole_coupling_size_MHz": 5.6, "highest_NQR_line_MHz": 1.67}}}, "structure": {"cell": {"a": 8.842, "c": 7.336}, "sites": [["Na", "18f", 0.0483, 0.2617, 0.6696], ["Ir", "3a", 0, 0, 0], ["O", "18f", 0.0448, 0.1982, 0.1567]], "relaxed_in": "r²SCAN", "starting_structure": "a guess, made by putting other elements into another crystal's structure, and relaxing or resizing it with learned potentials"}, "ground_state": {"method": "r²SCAN", "program": "dft", "energy_above_hull_meV_per_atom": 0, "magnetic_order": "antiferromagnetic"}, "notes_on_the_results": {"notes": ["By Löwdin's projections in the DFT code, Ir's d orbitals hold 6.55 electrons, and dxy + dx²−y² − (dxz + dyz)/2 − dz² is +0.03, with z along the axis of Vzz. These counts move charge from anions to cations, so they compare only between sites with like neighbours, and to about 0.03 electron. A positive imbalance makes Vzz more positive, but uneven p orbitals, which aren't counted, often outweigh it.", "The gradient at Ir is less sure than the known error says.", "The remaining notes are on the crystal's structure and ground state.", "Without a U, the gap in r²SCAN of a compound with moments on an open d shell can be several times too narrow."]}, "run_times": {"this_property": ["r²SCAN single point with electric field gradients (26 atoms, 162 k-points, spin-polarised): 72 s on 4 vCPUs (Intel Xeon).", "r²SCAN single point (26 atoms, 162 k-points, spin-polarised): 30 s on 16 vCPUs (Intel Xeon).", "Together these used 13 vCPU-minutes."]}}